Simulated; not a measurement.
{"material": "amorphous SiO₂/largely crystalline HfO₂ with an oxide layer of 75% Dy and 25% Lu", "family": "dipole layers between amorphous silica and largely crystalline hafnia", "design": {"dopant": "Dy", "codopant": "Lu", "share": 25}, "added_cations_1e14_per_cm2": {"Dy": 5.44, "Lu": 1.81}, "method": "Learned potentials made this structure. NEP89 quenched the two films, and PET-MAD relaxed them, and then, with every mass set to 25 u, melted the middle of the stack at 5000 K, held it at 3200 K for 4.5 ps, cooled it to 1400 K in 9 ps and then to 100 K, and relaxed it. r²SCAN in our DFT code at 500 eV (PAW, Γ point, dipole correction) then relaxed it for up to 12 steps, towards 0.12 eV/Å. Atoms tagged 0 stayed where the potentials put them, and those tagged 2 moved as one body. The undoped stacks' and crystalline oxides' values were calculated beforehand in our DFT code, with the same PAW files. A threshold shift is the vacuum step of a blank, which is the same stack with a layer of HfO₂, less this stack's. The learned potential is poor for open 4f shells, so it melted Y in place of Dy, and only the DFT relaxation tells the two apart. There Dy is trivalent, with its 4f electrons held in the core, so their levels are left out of the gap.", "check_against_measurements": "This method missed its check: for six elements, differences between mean shifts were 0.32 V off, where 0.25 was allowed and predicting no change gives 0.44. That supports a large change's direction, and not its size. The other quantities are unchecked. Measured with Dy alone, in other stacks: about −0.25 V from a 1 nm cap, of which an unknown share reached the interface (Van Elshocht et al., Journal of Vacuum Science and Technology B 27, 209, 2009). No measured shift was compared for Lu.", "limits": "There is no silicon channel, gate metal or fixed charge, and the layer was put at the interface by hand. The potentials have no explicit long-range electrostatics. PET-MAD's energies favour large dipoles more than r²SCAN's do, so it probably exaggerates differences between layers. The slab's free faces can set its gap. The melt's height is fixed by an assumed volume for each oxide, which the added thickness mostly repeats.", "note": "This is one small glass. Its step scatters from glass to glass by 0.6 to 1.2 V, depending on the layer, so only the mean of many is a prediction. A state's shares are as our DFT code divides it among the atoms, and another division would give other shares.", "caution": "Some of these results are doubtful; see the notes after them.", "zero_of_the_shifts": "The blank only adds HfO₂ to HfO₂, which should shift nothing, yet its vacuum step lies 0.26 ± 0.05 V from that of the stack with no layer, for an unknown cause. So the zero of these shifts is unsure by about that much, and those from the blank were mostly more negative than the measured ones.", "threshold_shift_of_all_cells_V": {"mean": -0.38, "standard_error": 0.07, "cells": 128, "mean_from_the_stack_with_no_layer": -0.116}, "r2SCAN": {"vacuum_step_hafnia_less_silica_eV": -1.151, "slab_gap_eV": 4.188, "highest_filled_state_shares": {"O": 0.96, "Si": 0.0, "Hf": 0.04, "Dy": 0.0, "Lu": 0.0}, "lowest_empty_state_shares": {"O": 0.46, "Si": 0.01, "Hf": 0.51, "Dy": 0.02, "Lu": 0.01}, "threshold_shift_V": -0.509, "largest_force_left_eV_per_angstrom": 0.078, "dopants": {"Dy": {"effective_coordination_number": 5.74, "oxygen_bond_angstrom": 2.295, "share_of_its_oxygens_on_Si": 0.52, "share_of_its_oxygens_on_Hf": 0.61}, "Lu": {"effective_coordination_number": 4.33, "oxygen_bond_angstrom": 2.181, "share_of_its_oxygens_on_Si": 0.9, "share_of_its_oxygens_on_Hf": 0.2}}, "Si_O_Si_bridges": 38, "oxygens_on_one_Si": 19, "O_O_bonds": 0}, "structure_from_the_learned_potentials": {"cell_angstrom": [10.5, 10.5, 29.0], "elements": "O O O O O O Si O O O O Si O Si O O O O O O Si Si O O O Si O O Si Si O O Si O O O Si Si O O O Si O Si O Si O O O O O Si Si Si O O Si Si O Si O Si O Si O O O Si O O O Si O Hf Hf O O Hf O Hf Hf O O Hf O O Hf O O O O O Hf Hf Hf O O O O O O Hf O Hf O O O Hf O Hf O Hf Hf Hf O O Hf O O O O O O Hf O O O O O O O O Hf O O O Hf Hf O O Hf Hf O O Dy O O Lu O O Dy Lu O Dy O O O Dy Dy O O O Dy O", "tags": "01110010100100101010101110010100001011001011010001100111001001001101110112221122112222222111111122212222122211122111112121111222112112212122211111111111111111111111", "positions_angstrom": [[5.513, 0.102, 5.448], [9.53, 1.029, 9.872], [6.468, 4.495, 12.106], [5.11, 7.657, 10.761], [1.048, 9.253, 6.211], [4.401, 6.578, 8.336], [4.32, 3.72, 9.592], [0.268, 1.223, 5.407], [6.835, 1.738, 12.102], [9.171, 1.807, 7.393], [7.974, 6.078, 5.278], [3.906, 2.27, 14.341], [6.774, 4.021, 6.257], [9.333, 6.546, 8.02], [8.409, 10.117, 11.68], [2.059, 8.61, 8.525], [0.189, 9.416, 10.35], [5.366, 3.629, 8.338], [9.501, 6.696, 9.637], [2.837, 3.448, 8.898], [5.073, 7.691, 9.23], [8.251, 4.642, 6.057], [4.191, 5.047, 10.466], [0.257, 0.649, 12.37], [8.324, 2.047, 16.284], [6.03, 10.327, 8.462], [4.247, 4.987, 6.294], [6.378, 0.072, 10.015], [10.263, 1.562, 8.545], [1.698, 8.881, 10.096], [8.074, 7.434, 7.466], [4.642, 2.486, 6.039], [9.298, 1.867, 5.773], [9.106, 3.44, 5.335], [4.254, 9.746, 17.301], [2.879, 0.58, 5.947], [6.903, 0.211, 11.561], [5.82, 3.024, 11.976], [4.71, 0.629, 7.921], [7.489, 8.835, 5.352], [5.978, 9.824, 12.587], [4.408, 0.924, 6.331], [1.566, 7.393, 10.708], [6.024, 8.624, 13.698], [7.22, 0.104, 7.408], [8.997, 3.416, 15.713], [5.75, 8.758, 8.225], [9.016, 5.047, 7.446], [2.831, 7.26, 6.391], [1.61, 3.084, 11.338], [6.628, 7.229, 13.152], [1.318, 0.357, 6.327], [1.547, 7.996, 7.118], [1.5, 3.615, 9.831], [4.667, 3.092, 13.162], [1.031, 5.146, 9.885], [7.268, 7.373, 6.032], [4.265, 6.544, 6.714], [2.5, 5.958, 13.013], [5.257, 3.793, 6.726], [1.049, 0.831, 7.864], [0.324, 6.375, 10.561], [5.643, 7.14, 6.072], [7.098, 10.354, 5.796], [4.977, 2.632, 10.625], [2.809, 9.653, 10.929], [0.276, 7.023, 7.4], [9.886, 0.083, 11.147], [0.118, 6.233, 14.565], [0.302, 2.997, 8.972], [8.124, 0.929, 5.135], [1.111, 6.666, 13.337], [6.478, 7.732, 17.599], [0.434, 1.846, 23.435], [0.435, 7.101, 23.433], [5.687, 2.999, 23.856], [1.406, 8.248, 13.765], [3.753, 3.11, 19.715], [9.188, 8.25, 23.858], [9.185, 9.686, 22.329], [0.312, 2.422, 19.991], [9.143, 9.198, 20.234], [2.179, 8.248, 23.859], [7.434, 7.102, 23.438], [7.434, 0.597, 21.848], [3.934, 0.596, 21.846], [2.184, 4.435, 22.336], [5.685, 8.25, 23.865], [9.185, 5.808, 23.806], [4.429, 1.583, 18.606], [4.516, 6.766, 19.185], [2.262, 4.481, 20.175], [8.209, 8.626, 16.469], [6.936, 5.676, 16.843], [7.759, 0.074, 19.626], [5.305, 6.148, 15.895], [7.438, 3.323, 22.041], [3.934, 5.848, 21.851], [0.438, 5.839, 21.853], [1.906, 1.451, 17.073], [0.436, 3.314, 22.044], [3.934, 7.099, 23.437], [5.682, 0.559, 23.803], [2.183, 9.684, 22.328], [6.145, 9.349, 20.036], [0.434, 8.563, 22.035], [2.187, 5.806, 23.807], [5.686, 4.439, 22.332], [9.632, 7.64, 17.728], [4.709, 8.067, 16.286], [5.502, 4.161, 20.247], [5.684, 9.687, 22.334], [9.188, 4.437, 22.335], [6.252, 7.386, 19.587], [8.854, 4.584, 16.868], [3.358, 4.082, 17.924], [2.887, 0.22, 18.395], [9.735, 0.978, 19.206], [2.182, 2.996, 23.864], [7.729, 10.24, 17.66], [3.935, 3.322, 22.047], [0.363, 3.264, 18.216], [2.186, 1.797, 19.85], [7.25, 3.815, 19.444], [8.065, 6.792, 15.539], [9.183, 0.556, 23.802], [3.935, 8.57, 22.048], [0.434, 0.59, 21.85], [0.074, 2.9, 15.447], [6.421, 3.826, 17.588], [7.433, 5.849, 21.854], [4.404, 8.444, 14.13], [0.486, 8.741, 19.476], [9.185, 2.998, 23.861], [5.683, 5.808, 23.806], [1.165, 6.902, 19.352], [7.435, 1.853, 23.431], [2.769, 5.994, 18.53], [7.434, 8.57, 22.047], [2.183, 0.554, 23.8], [3.933, 1.849, 23.432], [1.788, 3.47, 16.689], [2.163, 9.622, 20.104], [2.699, 3.271, 14.86], [6.171, 1.581, 17.089], [9.781, 9.519, 15.73], [6.569, 9.059, 15.185], [2.853, 9.593, 12.99], [10.347, 6.307, 12.147], [1.088, 9.577, 17.761], [0.828, 7.743, 16.139], [8.454, 5.962, 13.609], [9.231, 3.995, 20.166], [10.006, 5.483, 18.538], [7.548, 5.872, 18.917], [8.383, 4.048, 14.373], [7.083, 1.878, 19.259], [4.68, 5.914, 12.279], [1.145, 2.407, 13.227], [2.936, 7.374, 16.9], [1.245, 5.456, 17.117], [4.913, 1.745, 15.429], [10.172, 0.846, 16.96], [2.948, 1.093, 13.649]]}, "structure_after_r2SCAN": {"cell_angstrom": [10.5, 10.5, 29.0], "elements": "O O O O O O Si O O O O Si O Si O O O O O O Si Si O O O Si O O Si Si O O Si O O O Si Si O O O Si O Si O Si O O O O O Si Si Si O O Si Si O Si O Si O Si O O O Si O O O Si O Hf Hf O O Hf O Hf Hf O O Hf O O Hf O O O O O Hf Hf Hf O O O O O O Hf O Hf O O O Hf O Hf O Hf Hf Hf O O Hf O O O O O O Hf O O O O O O O O Hf O O O Hf Hf O O Hf Hf O O Dy O O Lu O O Dy Lu O Dy O O O Dy Dy O O O Dy O", "tags": "01110010100100101010101110010100001011001011010001100111001001001101110112221122112222222111111122212222122211122111112121111222112112212122211111111111111111111111", "positions_angstrom": [[5.513, 0.102, 5.448], [9.53, 1.084, 9.896], [6.582, 4.366, 12.092], [4.93, 7.693, 10.773], [1.048, 9.253, 6.211], [4.401, 6.578, 8.336], [4.328, 3.686, 9.587], [0.268, 1.223, 5.407], [6.881, 1.627, 12.07], [9.171, 1.807, 7.393], [7.974, 6.078, 5.278], [3.911, 1.973, 14.099], [6.774, 4.021, 6.257], [9.333, 6.546, 8.02], [8.385, 9.971, 11.57], [2.059, 8.61, 8.525], [0.084, 9.379, 10.126], [5.366, 3.629, 8.338], [9.47, 6.661, 9.634], [2.837, 3.448, 8.898], [5.015, 7.717, 9.24], [8.251, 4.642, 6.057], [4.269, 5.009, 10.46], [0.231, 0.422, 12.304], [8.297, 1.492, 15.91], [6.03, 10.327, 8.462], [4.247, 4.987, 6.294], [6.352, 0.055, 10.003], [10.263, 1.562, 8.545], [1.617, 8.882, 10.05], [8.074, 7.434, 7.466], [4.642, 2.486, 6.039], [9.298, 1.867, 5.773], [9.106, 3.44, 5.335], [4.151, 9.177, 16.877], [2.879, 0.58, 5.947], [6.902, 0.107, 11.527], [5.88, 2.909, 11.927], [4.71, 0.629, 7.921], [7.489, 8.835, 5.352], [5.991, 9.697, 12.529], [4.408, 0.924, 6.331], [1.471, 7.434, 10.764], [6.051, 8.358, 13.448], [7.22, 0.104, 7.408], [8.969, 2.887, 15.392], [5.75, 8.758, 8.225], [9.016, 5.047, 7.446], [2.831, 7.26, 6.391], [1.479, 3.12, 11.243], [6.718, 7.038, 12.827], [1.318, 0.357, 6.327], [1.547, 7.996, 7.118], [1.468, 3.655, 9.742], [4.732, 2.962, 13.102], [1.115, 5.224, 9.691], [7.268, 7.373, 6.032], [4.265, 6.544, 6.714], [2.52, 5.633, 12.839], [5.257, 3.793, 6.726], [1.049, 0.831, 7.864], [0.327, 6.329, 10.486], [5.643, 7.14, 6.072], [7.098, 10.354, 5.796], [5.01, 2.575, 10.584], [2.695, 9.689, 10.872], [0.276, 7.023, 7.4], [9.838, -0.017, 11.052], [0.197, 5.697, 14.401], [0.278, 3.036, 8.881], [8.124, 0.929, 5.135], [1.125, 6.285, 13.215], [6.358, 7.089, 17.235], [0.307, 1.161, 23.058], [0.308, 6.416, 23.056], [5.56, 2.314, 23.479], [1.431, 7.848, 13.723], [3.668, 2.465, 19.365], [9.061, 7.566, 23.48], [9.058, 9.001, 21.952], [0.216, 1.78, 19.624], [8.995, 8.553, 19.879], [2.052, 7.564, 23.482], [7.307, 6.417, 23.061], [7.307, -0.088, 21.471], [3.807, -0.088, 21.469], [2.058, 3.75, 21.959], [5.558, 7.565, 23.488], [9.058, 5.123, 23.429], [4.387, 0.974, 18.265], [4.507, 6.122, 18.946], [2.11, 3.822, 19.819], [8.183, 8.04, 16.161], [6.853, 5.094, 16.44], [7.66, -0.534, 19.273], [5.309, 5.612, 15.332], [7.311, 2.638, 21.664], [3.808, 5.163, 21.474], [0.311, 5.154, 21.476], [1.865, 0.888, 16.713], [0.309, 2.629, 21.667], [3.807, 6.414, 23.06], [5.555, -0.126, 23.426], [2.056, 8.999, 21.951], [6.038, 8.74, 19.656], [0.307, 7.878, 21.658], [2.06, 5.121, 23.43], [5.559, 3.754, 21.955], [9.57, 7.096, 17.476], [4.674, 7.49, 15.942], [5.414, 3.481, 19.874], [5.557, 9.002, 21.957], [9.061, 3.752, 21.958], [6.235, 6.777, 19.261], [8.78, 4.024, 16.568], [3.329, 3.523, 17.64], [2.812, -0.377, 18.035], [9.711, 0.283, 18.821], [2.056, 2.311, 23.487], [7.627, 9.632, 17.324], [3.808, 2.637, 21.67], [0.238, 2.641, 17.873], [2.086, 1.164, 19.466], [7.158, 3.23, 19.036], [8.021, 6.232, 15.204], [9.056, -0.129, 23.424], [3.808, 7.885, 21.671], [0.307, -0.095, 21.473], [0.056, 2.4, 15.165], [6.342, 3.239, 17.19], [7.306, 5.164, 21.476], [4.431, 8.003, 13.78], [0.362, 8.194, 19.108], [9.058, 2.313, 23.484], [5.556, 5.123, 23.429], [1.097, 6.371, 19.045], [7.308, 1.168, 23.054], [2.716, 5.419, 18.311], [7.307, 7.886, 21.67], [2.056, -0.131, 23.423], [3.806, 1.164, 23.055], [1.739, 2.941, 16.451], [2.07, 9.009, 19.741], [2.695, 2.929, 14.666], [6.164, 0.965, 16.728], [9.721, 8.931, 15.422], [6.525, 8.64, 14.979], [2.815, 9.299, 12.878], [10.355, 6.032, 12.026], [1.056, 9.006, 17.398], [0.838, 7.162, 15.951], [8.319, 5.471, 13.22], [9.123, 3.342, 19.809], [9.938, 4.896, 18.273], [7.503, 5.277, 18.549], [8.429, 3.549, 14.041], [7.082, 1.292, 18.867], [4.679, 5.79, 12.333], [1.13, 2.202, 13.056], [2.976, 6.723, 16.666], [1.185, 4.888, 16.912], [4.872, 1.272, 15.12], [10.143, 0.29, 16.573], [2.962, 0.869, 13.314]]}, "notes_on_the_results": {"known_limit": "Where our DFT code holds a lanthanide's 4f shell in the core, it uses pslibrary's PAW files with an added f projector. That projector was set by agreement with VASP, so a repeat in VASP isn't wholly independent. "}, "run_times": ["melt and quench of 2 cells with the learned potential PET-MAD, 64 runs (164 atoms): 1,991 to 6,834 s each on 4 vCPUs (AMD EPYC, Intel Xeon).", "r²SCAN relaxation in our DFT code, 128 runs (164 atoms): 151 to 884 s each on 16 vCPUs (AMD EPYC, Intel Xeon).", "HSE06 single point in our DFT code, 4 runs (164 atoms): 485 to 964 s each on 16 vCPUs (AMD EPYC, Intel Xeon)."]}